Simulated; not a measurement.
{"formula": "CsNiPaS3", "space_group": "P2_1/m", "property": "band gap", "method": {"name": "HSE06, without phonons or spin–orbit coupling", "program": "dft", "known_error": "We have no test on such magnets, and in our tests on 44 magnetic insulators of 3d metals HSE06 missed the measured gap by 0.7 eV on average."}, "notes": ["The least direct gap is taken within one spin.", "Spin–orbit coupling, which is left out, splits the 5f bands of protactinium, and may change this gap markedly.", "HSE06's band edges were sought on its k-mesh, at points where the ground state's bands lie at or near their edges, and where its own levels pointed to a narrower gap. So a place that symmetry doesn't fix is usually taken from those bands, and is only rough.", "HSE06 can open a false gap in a magnetic chalcogenide, pnictide or intermetallic compound of V, Cr, Fe, Co or Ni that is really a metal, or make a real gap far too wide: in one of our tests three times the measured one.", "HSE06 with spin–orbit coupling isn't set up here for magnets.", "Coordinates of k are in the reciprocal axes of the conventional cell.", "The remaining notes are on the crystal's structure and ground state.", "Few compounds of Pa have been made, so a missing competing phase is likelier than usual.", "r²SCAN puts the filled 5f levels of protactinium too high and the empty ones too low, which can close a gap, and then makes its magnetic order unreliable."], "caution": "Some of these results are doubtful; see the notes after them.", "structure": {"cell": {"a": 9.302, "b": 3.91, "c": 9.462, "beta": 113.8}, "sites": [["Cs", "2e", 0.2189, 0.25, 0.2592], ["Ni", "2e", 0.0899, 0.25, 0.6067], ["Pa", "2e", 0.6937, 0.25, 0.1706], ["S", "2e", 0.1232, 0.25, 0.8571], ["S", "2e", 0.5257, 0.25, 0.8511], ["S", "2e", 0.8253, 0.25, 0.4655]], "relaxed_in": "r²SCAN+rVV10", "starting_structure": "a calculated one from the Alexandria database"}, "values": {"band_gap_eV": 1.07, "gap_type": "indirect", "valence_top_at": "near k = (0.48, 0, −0.49)", "conduction_bottom_at": "Γ", "least_direct_gap_eV": 1.12, "least_direct_gap_at": "Γ", "band_gap_with_spin_orbit_eV": null, "sizes_of_the_largest_moments_within_atomic_spheres_μB": {"Ni": 0.9, "Pa": 0.78}}, "ground_state": {"method": "r²SCAN+rVV10", "program": "dft", "energy_above_hull_meV_per_atom": 42, "band_gap_eV": 0.0, "band_gap_with_spin_orbit_eV": 0.0, "magnetic_order": "ferrimagnetic", "kind_of_order_is_decided_in_this_method": false}, "notes_on_the_results": {"notes": ["Both edges belong to the majority spin.", "HSE06's state is the lower of two that were found with the d or f orbitals filled differently, by 12 meV per atom.", "The structure was relaxed as a metal's, since r²SCAN+rVV10 leaves it no gap.", "The remaining notes are on the crystal's structure and ground state.", "DFT often gives a metal weak moments that the real one lacks, so this one's may not be real.", "Spin–orbit coupling takes the ground state's density of states at the Fermi level from 0.37 to 0.50 per eV per atom.", "Spin–orbit coupling takes the ground state's largest spin moment from 0.22 to 0.15 μB."]}, "run_times": {"this_property": ["HSE06 single point with band energies (12 atoms, 63 k-points, bands at 8 k-points, spin-polarised): 36 min on 16 vCPUs (Intel Xeon).", "HSE06 single point with band energies, 2 runs (12 atoms, 63 k-points, spin-polarised): 9.6 min (bands at 8 k-points) and 9.8 min (bands at 10 k-points) on 32 vCPUs (Intel Xeon).", "PBEsol+U single point, 3 runs (12 atoms, 12 k-points, spin-polarised): 29 s to 2.5 min each on 4 vCPUs (Intel Xeon), summing to 3.8 min.", "PBEsol+U search for the lowest filling of the orbitals (12 atoms, 12 k-points, spin-polarised, light settings): 2.8 min on 4 vCPUs (Intel Xeon).", "Together these used 20 vCPU-hours."]}}